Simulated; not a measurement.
{"material": "amorphous SiO₂/largely crystalline HfO₂ with an oxide layer of 50% Li and 50% Lu", "family": "dipole layers between amorphous silica and largely crystalline hafnia", "design": {"dopant": "Li", "codopant": "Lu", "share": 50}, "added_cations_1e14_per_cm2": {"Li": 3.63, "Lu": 3.63}, "method": "Learned potentials made this structure. NEP89 quenched the two films, and PET-MAD relaxed them, and then, with every mass set to 25 u, melted the middle of the stack at 5000 K, held it at 3200 K for 4.5 ps, cooled it to 1400 K in 9 ps and then to 100 K, and relaxed it. r²SCAN at 500 eV (PAW, Γ point, dipole correction) then relaxed it for up to 12 steps, towards 0.12 eV/Å. Atoms tagged 0 stayed where the potentials put them, and those tagged 2 moved as one body. The undoped stacks' and crystalline oxides' values were calculated beforehand in the DFT code, with the same PAW files. A threshold shift is the vacuum step of a blank, which is the same stack with a layer of HfO₂, less this stack's.", "check_against_measurements": "This method missed its check: for six elements, differences between mean shifts were 0.32 V off, where 0.25 was allowed and predicting no change gives 0.44. That supports a large change's direction, and not its size. The other quantities are unchecked. No measured shift was compared for Li. No measured shift was compared for Lu.", "limits": "There is no silicon channel, gate metal or fixed charge, and the layer was put at the interface by hand. The potentials have no explicit long-range electrostatics. PET-MAD's energies favour large dipoles more than r²SCAN's do, so it probably exaggerates differences between layers. The slab's free faces can set its gap. The melt's height is fixed by an assumed volume for each oxide, which the added thickness mostly repeats.", "note": "This is one small glass. Its step scatters from glass to glass by 0.6 to 1.2 V, depending on the layer, so only the mean of many is a prediction. A state's shares are as the DFT code divides it among the atoms, and another division would give other shares.", "zero_of_the_shifts": "The blank only adds HfO₂ to HfO₂, which should shift nothing, yet its vacuum step lies 0.26 ± 0.05 V from that of the stack with no layer, for an unknown cause. So the zero of these shifts is unsure by about that much, and those from the blank were mostly more negative than the measured ones.", "threshold_shift_of_all_cells_V": {"mean": -0.632, "standard_error": 0.084, "cells": 128, "mean_from_the_stack_with_no_layer": -0.367}, "r2SCAN": {"vacuum_step_hafnia_less_silica_eV": -0.482, "slab_gap_eV": 3.666, "highest_filled_state_shares": {"Si": 0.0, "O": 0.91, "Hf": 0.05, "Li": 0.0, "Lu": 0.04}, "lowest_empty_state_shares": {"Si": 0.0, "O": 0.42, "Hf": 0.57, "Li": 0.0, "Lu": 0.01}, "threshold_shift_V": -1.61, "largest_force_left_eV_per_angstrom": 0.574, "dopants": {"Li": {"effective_coordination_number": 3.05, "oxygen_bond_angstrom": 1.961, "share_of_its_oxygens_on_Si": 0.92, "share_of_its_oxygens_on_Hf": 0.17}, "Lu": {"effective_coordination_number": 5.2, "oxygen_bond_angstrom": 2.2, "share_of_its_oxygens_on_Si": 0.58, "share_of_its_oxygens_on_Hf": 0.53}}, "Si_O_Si_bridges": 42, "oxygens_on_one_Si": 12, "O_O_bonds": 0}, "structure_from_the_learned_potentials": {"cell_angstrom": [10.5, 10.5, 28.0], "elements": "Si O Si Si Si O O O O Si O O Si O O O O O Si O O Si O O Si Si O Si O Si O O O O Si O O Si O Si O O O Si Si O Si Si Si O Si O O O Si O O O O O O O O Si O O O O O Si O O O Hf Hf Hf Hf Hf Hf O Hf O Hf O O O O O Hf Hf O O O O Hf O O O Hf O O O O O Hf O O O O Hf Hf Hf Hf O O O O O O O O Hf O Hf O O O Hf O O O O Hf O O O O Hf O Hf O O Hf O Li Lu O Li O O O Lu O Lu O Lu O Li Li O", "tags": "1111011000111011111000110010011000100100011110010011110001100100001101111212212111112121222112222111121212112122121122111121122111221122222212221111111111111111", "positions_angstrom": [[8.822, 1.341, 13.019], [9.935, 2.05, 11.959], [5.901, 0.541, 12.176], [2.337, 7.343, 9.372], [8.864, 7.868, 6.249], [9.658, 7.651, 10.096], [1.394, 6.284, 10.188], [5.533, 2.681, 6.586], [7.373, 4.471, 5.946], [2.384, 2.802, 8.802], [3.696, 7.867, 12.892], [9.259, 3.897, 10.212], [3.756, 2.784, 13.077], [10.433, 10.126, 8.477], [5.358, 0.247, 10.584], [9.064, 1.383, 9.681], [7.509, 0.738, 12.173], [3.19, 1.575, 9.508], [8.191, 7.457, 9.36], [9.747, 3.645, 5.298], [7.304, 3.575, 8.391], [9.928, 2.061, 5.678], [7.0, 8.185, 10.092], [2.329, 10.124, 12.438], [4.35, 5.27, 8.706], [6.373, 3.944, 7.097], [2.808, 8.487, 10.42], [0.784, 9.171, 7.465], [3.167, 4.187, 8.587], [7.137, 6.569, 14.533], [1.015, 7.868, 12.197], [6.188, 0.344, 5.568], [8.029, 0.079, 7.413], [1.421, 7.861, 8.151], [0.175, 6.874, 11.115], [2.064, 2.247, 7.339], [4.922, 0.519, 7.92], [5.279, 3.753, 10.948], [10.311, 8.581, 6.328], [8.949, 4.845, 6.079], [3.718, 6.763, 8.786], [8.27, 2.412, 14.045], [9.705, 0.203, 13.778], [8.506, 4.516, 8.931], [4.748, 1.256, 9.44], [1.906, 10.106, 6.782], [2.13, 1.106, 6.205], [10.05, 2.482, 10.409], [5.07, 1.144, 6.42], [5.334, 5.141, 7.438], [5.031, 8.403, 13.737], [5.146, 1.804, 12.877], [5.51, 2.634, 9.745], [7.87, 5.865, 9.516], [7.746, 10.481, 5.807], [3.649, 1.097, 5.622], [9.071, 6.394, 5.574], [5.121, 5.174, 10.127], [2.491, 2.074, 13.727], [9.815, 1.931, 7.307], [0.899, 1.515, 5.207], [5.457, 9.782, 13.032], [9.45, 4.824, 7.636], [9.256, 0.728, 8.246], [8.181, 7.773, 7.734], [7.981, 8.925, 5.368], [4.249, 4.125, 13.842], [6.509, 3.965, 11.925], [8.751, 1.072, 5.09], [2.513, 8.623, 12.025], [7.82, 5.258, 13.946], [1.0, 2.773, 9.718], [6.3, 7.406, 13.328], [7.058, 9.188, 22.481], [5.48, 7.588, 17.135], [8.808, 6.603, 21.382], [5.305, 1.352, 21.379], [3.478, 5.246, 18.737], [5.306, 6.601, 21.383], [10.491, 6.521, 17.223], [7.013, 4.938, 18.784], [8.914, 1.123, 19.22], [8.894, 2.488, 17.679], [1.778, 6.374, 19.228], [1.805, 10.482, 22.85], [3.069, 4.105, 16.982], [0.061, 5.195, 20.902], [1.74, 1.09, 19.264], [0.057, 9.19, 22.482], [1.806, 6.602, 21.386], [0.053, 10.444, 20.897], [7.153, 8.873, 17.129], [1.132, 8.814, 14.988], [3.554, 10.439, 20.895], [0.057, 3.938, 22.483], [7.058, 2.465, 21.091], [1.804, 2.788, 22.907], [5.251, 6.406, 19.156], [8.761, 7.662, 17.653], [8.78, 9.106, 19.099], [5.346, 2.531, 15.549], [8.808, 8.039, 22.908], [4.79, 8.491, 15.318], [5.306, 10.48, 22.852], [7.012, 10.193, 18.72], [0.058, 7.72, 21.091], [1.653, 6.285, 15.119], [3.5, 6.785, 17.148], [8.804, 10.481, 22.856], [3.541, 10.438, 18.788], [8.808, 1.352, 21.381], [3.557, 9.188, 22.48], [0.047, 10.268, 18.663], [1.806, 8.042, 22.91], [5.366, 1.05, 19.248], [7.262, 3.63, 17.184], [7.058, 10.438, 20.896], [3.556, 7.714, 21.094], [7.146, 6.397, 17.449], [0.137, 1.211, 17.211], [8.836, 3.862, 19.132], [5.517, 2.345, 17.395], [0.056, 2.472, 21.088], [1.792, 2.574, 17.694], [5.056, 9.147, 18.427], [7.058, 7.715, 21.092], [8.804, 5.23, 22.853], [1.5, 7.795, 16.719], [5.19, 3.913, 18.7], [8.889, 6.371, 19.273], [5.307, 2.788, 22.906], [3.553, 5.187, 20.9], [0.098, 5.103, 18.793], [7.212, 1.114, 17.335], [7.054, 5.189, 20.898], [3.556, 2.465, 21.092], [5.304, 5.229, 22.855], [3.555, 3.936, 22.483], [8.808, 2.789, 22.909], [1.804, 1.354, 21.378], [3.522, 1.38, 17.388], [5.307, 8.039, 22.906], [7.057, 3.936, 22.481], [1.806, 5.231, 22.862], [6.071, 9.436, 9.276], [1.318, 0.312, 14.049], [0.074, 3.7, 17.259], [9.146, 9.613, 15.361], [1.996, 9.234, 18.156], [10.189, 9.025, 17.038], [8.445, 7.476, 15.09], [10.485, 7.005, 14.1], [9.948, 5.978, 12.214], [6.506, 3.544, 14.151], [5.795, 6.095, 15.43], [3.548, 5.383, 15.366], [3.781, 3.371, 11.52], [6.164, 6.863, 11.239], [8.429, 4.73, 12.199], [1.833, 3.841, 19.187]]}, "structure_after_r2SCAN": {"cell_angstrom": [10.5, 10.5, 28.0], "elements": "Si O Si Si Si O O O O Si O O Si O O O O O Si O O Si O O Si Si O Si O Si O O O O Si O O Si O Si O O O Si Si O Si Si Si O Si O O O Si O O O O O O O O Si O O O O O Si O O O Hf Hf Hf Hf Hf Hf O Hf O Hf O O O O O Hf Hf O O O O Hf O O O Hf O O O O O Hf O O O O Hf Hf Hf Hf O O O O O O O O Hf O Hf O O O Hf O O O O Hf O O O O Hf O Hf O O Hf O Li Lu O Li O O O Lu O Lu O Lu O Li Li O", "tags": "1111011000111011111000110010011000100100011110010011110001100100001101111212212111112121222112222111121212112122121122111121122111221122222212221111111111111111", "positions_angstrom": [[8.838, 1.444, 13.123], [9.868, 2.181, 12.007], [5.9, 0.555, 12.069], [2.34, 7.364, 9.361], [8.864, 7.868, 6.249], [9.662, 7.653, 10.065], [1.435, 6.273, 10.147], [5.533, 2.681, 6.586], [7.373, 4.471, 5.946], [2.384, 2.802, 8.802], [3.705, 7.88, 12.621], [9.248, 3.878, 10.171], [3.667, 2.704, 12.973], [10.433, 10.126, 8.477], [5.47, 0.175, 10.473], [9.084, 1.359, 9.704], [7.422, 1.071, 12.325], [3.207, 1.576, 9.503], [8.19, 7.477, 9.351], [9.747, 3.645, 5.298], [7.304, 3.575, 8.391], [9.928, 2.061, 5.678], [6.963, 8.146, 10.066], [2.199, 10.193, 12.376], [4.35, 5.27, 8.706], [6.373, 3.944, 7.097], [2.728, 8.571, 10.357], [0.784, 9.171, 7.465], [3.167, 4.187, 8.587], [7.19, 6.525, 14.107], [0.96, 7.836, 12.174], [6.188, 0.344, 5.568], [8.029, 0.079, 7.413], [1.421, 7.861, 8.151], [0.207, 6.862, 11.054], [2.064, 2.247, 7.339], [4.922, 0.519, 7.92], [5.216, 3.737, 10.956], [10.311, 8.581, 6.328], [8.949, 4.845, 6.079], [3.718, 6.763, 8.786], [8.532, 2.48, 14.337], [9.592, 0.163, 13.707], [8.499, 4.524, 8.918], [4.766, 1.225, 9.428], [1.906, 10.106, 6.782], [2.13, 1.106, 6.205], [10.047, 2.48, 10.424], [5.07, 1.144, 6.42], [5.334, 5.141, 7.438], [5.125, 8.292, 13.326], [4.797, 1.602, 12.484], [5.5, 2.615, 9.767], [7.869, 5.869, 9.526], [7.746, 10.481, 5.807], [3.649, 1.097, 5.622], [9.071, 6.394, 5.574], [5.145, 5.156, 10.106], [2.38, 2.14, 13.728], [9.815, 1.931, 7.307], [0.899, 1.515, 5.207], [5.72, 9.703, 12.872], [9.45, 4.824, 7.636], [9.256, 0.728, 8.246], [8.181, 7.773, 7.734], [7.981, 8.925, 5.368], [4.344, 3.95, 13.752], [6.485, 3.957, 11.907], [8.751, 1.072, 5.09], [2.39, 8.694, 11.982], [8.206, 5.33, 13.72], [1.0, 2.76, 9.73], [6.326, 7.237, 12.854], [7.089, 9.316, 21.81], [5.51, 7.681, 16.792], [8.839, 6.732, 20.711], [5.336, 1.48, 20.708], [3.511, 5.245, 18.108], [5.337, 6.729, 20.712], [10.323, 6.459, 16.424], [7.027, 4.968, 18.129], [9.054, 1.27, 18.417], [8.886, 2.528, 16.699], [1.721, 6.47, 18.45], [1.836, 10.611, 22.179], [3.291, 4.09, 16.356], [0.092, 5.323, 20.232], [1.77, 1.24, 18.582], [0.088, 9.319, 21.81], [1.837, 6.73, 20.715], [0.084, 10.572, 20.226], [7.19, 8.997, 16.555], [1.812, 8.92, 14.866], [3.585, 10.568, 20.224], [0.088, 4.066, 21.812], [7.088, 2.593, 20.42], [1.835, 2.917, 22.236], [5.286, 6.478, 18.57], [8.786, 7.766, 17.077], [8.827, 9.229, 18.516], [5.598, 2.011, 14.927], [8.839, 8.168, 22.238], [4.96, 8.238, 14.908], [5.337, 10.609, 22.181], [7.095, 10.32, 18.119], [0.088, 7.849, 20.42], [1.676, 6.234, 14.719], [3.592, 6.796, 16.648], [8.835, 10.609, 22.185], [3.538, 10.501, 18.172], [8.839, 1.481, 20.71], [3.588, 9.316, 21.809], [0.105, 10.378, 18.009], [1.837, 8.17, 22.239], [5.384, 1.166, 18.591], [7.144, 3.703, 16.411], [7.089, 10.566, 20.225], [3.587, 7.842, 20.423], [7.156, 6.483, 16.862], [0.35, 1.173, 16.348], [8.82, 3.922, 18.238], [5.446, 2.329, 16.787], [0.087, 2.6, 20.418], [1.852, 2.64, 16.936], [5.126, 9.242, 17.964], [7.088, 7.843, 20.421], [8.834, 5.358, 22.182], [1.591, 7.751, 16.347], [5.234, 3.975, 18.128], [8.947, 6.448, 18.635], [5.338, 2.917, 22.235], [3.584, 5.316, 20.229], [0.074, 5.116, 18.076], [7.229, 1.199, 16.74], [7.085, 5.317, 20.227], [3.586, 2.594, 20.421], [5.335, 5.358, 22.184], [3.586, 4.065, 21.812], [8.839, 2.917, 22.238], [1.835, 1.482, 20.707], [3.525, 1.362, 16.702], [5.338, 8.168, 22.235], [7.088, 4.064, 21.81], [1.837, 5.36, 22.191], [5.547, 9.03, 9.516], [1.234, 0.308, 14.165], [0.136, 3.718, 16.498], [8.236, 9.56, 14.747], [2.038, 9.254, 17.776], [10.318, 8.983, 16.539], [8.311, 7.611, 14.658], [10.184, 6.425, 14.06], [10.017, 5.791, 11.993], [6.571, 3.69, 14.146], [5.928, 5.771, 14.84], [3.638, 5.572, 14.793], [3.672, 3.491, 11.469], [6.317, 6.537, 10.972], [8.51, 4.636, 11.917], [1.835, 3.936, 18.449]]}, "run_times": ["melt and quench of 2 cells with the learned potential PET-MAD, 64 runs (160 atoms): 1,886 to 5,383 s each on 4 vCPUs (AMD EPYC, Intel Xeon).", "r²SCAN relaxation, 128 runs (160 atoms): 102 to 1,441 s each on 16 vCPUs (AMD EPYC, Intel Xeon).", "HSE06 single point, 4 runs (160 atoms): 375 to 519 s each on 16 vCPUs (AMD EPYC)."]}